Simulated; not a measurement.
{"formula": "PtZn", "space_group": "P4/mmm", "property": "surface energy and work function", "of": {"face": "(1 0 0)", "termination": "half a plane of Pt, with Zn at 1.43 Å beneath it as cut"}, "method": {"name": "r²SCAN on a slab", "program": "dft", "known_error": "In our r²SCAN tests, work functions were 0.2 eV too low on average and up to 0.7 (37 faces of 16 crystals), and five elements' mean surface energies within 21% of measurement; compounds' are untested."}, "notes": ["The surface stress is rough: in our test on one face of a metal, it went from 0.8 to 1.9 N/m with the mesh and the thickness.", "The cut leaves half of one plane on each side, and a face that ends in a whole plane can have very different values.", "The cut breaks 40.4 Pt–Zn (2.66 Å), 10.1 Pt–Pt (2.85 Å) and 10.1 Zn–Zn (2.85 Å) bonds per nm², for the two new faces together.", "The slab is bare and stoichiometric. A learned potential (PET-OMat) chose its cut and starting positions, from which r²SCAN relaxed it. A reconstruction may have been missed, and no other thickness was tried.", "The values leave out spin–orbit coupling."], "caution": "The crystal's structure or ground state is in some doubt; see the notes after the results.", "values": {"surface_energy_J_per_m2": 1.81, "work_function_eV": 4.34, "tensile_surface_stress_averaged_over_directions_N_per_m": 1.8, "outer_atoms_move_out_from_slab_middle_A": {"Pt": -0.25}}, "structure": {"cell": {"a": 2.855, "c": 3.471}, "sites": [["Pt", "1a", 0, 0, 0], ["Zn", "1d", 0.5, 0.5, 0.5]], "relaxed_in": "r²SCAN", "starting_structure": "a measured one from the Crystallography Open Database", "slab": {"atoms": 20, "thickness_A": 14.3, "surface_cell": {"a": 2.85, "b": 6.94, "gamma": 90.0}}}, "ground_state": {"method": "r²SCAN", "program": "dft", "energy_above_hull_meV_per_atom": 0, "magnetic_order": "none"}, "notes_on_the_results": {"notes": ["The remaining notes are on the crystal's structure and ground state.", "Learned potentials relaxed some other structures of this formula and put them higher, and DFT didn't calculate them, so one may still be lower."]}, "run_times": {"this_property": ["The learned potential PET-OMat, first guess at the structure, which DFT may not use (2 atoms): 12 s on 4 vCPUs (AMD EPYC).", "The learned potential PET-OMat, screening and relaxations of candidate slabs, 3 runs (at most 112 atoms): from 20 s (1 face) to 60 s (12 faces) on 16 vCPUs (AMD EPYC), summing to 1.7 min.", "r²SCAN relaxation in a fixed cell, 3 runs (cell with vacuum, 4 steps): from 16 s (14 atoms, 117 k-points) to 19 s (20 atoms, 78 k-points) on 16 vCPUs (AMD EPYC), summing to 53 s.", "r²SCAN single point, 3 runs (cell with vacuum): from 18 s (14 atoms, 247 k-points) to 32 s (20 atoms, 190 k-points) on 16 vCPUs (AMD EPYC), summing to 80 s.", "r²SCAN single point, 3 runs: from 21 s (4 atoms, 3,496 k-points) to 27 s (2 atoms, 7,410 k-points) on 4 vCPUs (AMD EPYC), summing to 72 s.", "Together these used 68 vCPU-minutes.", "These runs were for 3 cuts of its faces together."]}}